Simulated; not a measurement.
{"formula": "CrTiCl6", "space_group": "C2/c", "property": "band gap", "method": {"name": "HSE06, without phonons or spin–orbit coupling", "program": "dft", "known_error": "In our tests on 44 magnetic insulators of 3d metals, HSE06 missed the measured gap, mostly an edge of absorption, by 0.7 eV on average, and was usually too wide."}, "notes": ["Whether the gap is direct is judged in the zone of the magnetic cell, which is twice as large as the crystal's primitive cell and folds its bands.", "HSE06 can hold up moments and open a false gap in a compound that is really a metal, as many with one d electron or a mixed valence are.", "The remaining notes are on the crystal's structure and ground state.", "The crystal's structure is within 0.1 Å of space group P-31c.", "r²SCAN+U+rVV10 can choose the wrong magnetic order, or give one to a crystal that really has none.", "With a U, an order of the d orbitals can distort a crystal far more than it really does."], "structure": {"cell": {"a": 6.099, "b": 10.564, "c": 11.6, "beta": 90.2}, "sites": [["Cr", "4e", 0, 0.0022, 0.25], ["Ti", "4e", 0, 0.6677, 0.25], ["Cl", "8f", 0.147, 0.1608, 0.8662], ["Cl", "8f", 0.1703, 0.1539, 0.3679], ["Cl", "8f", 0.1831, 0.4899, 0.8664]], "relaxed_in": "r²SCAN+U+rVV10 (U = 1 eV on Cr and 1.4 eV on Ti)", "starting_structure": "a calculated one, made by putting other elements into a structure from the Materials Project or the Crystallography Open Database and relaxing it with the learned potential PET-OMat"}, "values": {"band_gap_eV": 2.42, "gap_type": "indirect", "least_direct_gap_eV": 2.45, "sizes_of_the_largest_moments_within_atomic_spheres_μB": {"Cr": 2.77, "Ti": 0.82}}, "ground_state": {"method": "r²SCAN+U+rVV10", "program": "dft", "energy_above_hull_meV_per_atom": 5, "band_gap_eV": 1.46, "magnetic_order": "antiferromagnetic"}, "notes_on_the_results": {"notes": ["The remaining notes are on the crystal's structure and ground state.", "The crystal's relaxation began in space group P-31c with 16 atoms in the primitive cell, and didn't keep that symmetry."]}, "run_times": {"this_property": ["HSE06 single point with band energies (32 atoms, 12 k-points, bands at 5 k-points, spin-polarised): 2.6 min on 32 vCPUs (Intel Xeon)."]}}